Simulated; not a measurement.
{"formula": "CsPbCuF6", "space_group": "C2/m", "property": "relaxed structure and formation energy", "method": {"name": "r²SCAN+U (U = 3 eV on Cu)", "program": "dft", "known_error": "On oxides, oxysalts and halides of mono- and divalent Cu in our tests, each left out of the fit of its elements' energies, it missed measured formation enthalpies by 0.02 eV per atom on average. Its competing phases and elements may have used any of our builds. Put on one zero, their energies agreed within 0.13 meV per atom in nine of ten, but about one magnetic run in fifty ended in another state."}, "notes": ["The values with spin–orbit coupling rest on a further run, with no atom moved and the spins started along c. All the others leave it out. In our tests on four compounds of Pb, formation energies lay 0.12 eV per atom below measured enthalpies on average without the coupling, and 0.03 below with it.", "The hull is built from a list of measured and predicted phases of these elements, in the same method. Most of those were relaxed by a learned potential and then loosely by DFT, which in a few left the potential's cell as it was.", "The energies of the metals with a U, and of O₂, F₂ and Cl₂, each have a shift that is fitted to measured formation enthalpies.", "A label such as Pb1 counts that element's sites, in the structure's order.", "The formation energy is relative to bcc Cs, fcc Pb, Cu's fitted energy and F₂'s fitted energy.", "Our list of phases has no other structure of this formula, so none was compared.", "In our tests on five chlorides and bromides, the gap in r²SCAN with a U was up to 1.5 eV too narrow. We have tested no fluoride, whose gap may be several eV too narrow.", "r²SCAN+U can choose the wrong magnetic order, or give one to a crystal that really has none.", "Where Cu is beyond divalent, the gap and the moments can be false: r²SCAN with a U gave both to LaCuO₃, whose films are paramagnetic metals (Wang et al., arXiv:2504.07369, 2025).", "With a U, an order of the d orbitals can distort a crystal far more than it really does."], "caution": "Some of these results are doubtful; see the notes after them.", "values": {"formation_energy_eV_per_atom": -2.371, "energy_above_hull_meV_per_atom": 22, "band_gap_eV": 2.49, "gap_is_direct": false, "least_direct_gap_eV": 2.58, "density_g_per_cm3": 5.23, "volume_Å3_per_atom": 18.25, "magnetic_order": "antiferromagnetic", "kind_of_order_is_decided_in_this_method": true, "net_moment_μB_per_formula_unit": 0.0, "formation_energy_with_spin_orbit_eV_per_atom": -2.334, "band_gap_with_spin_orbit_eV": 2.5, "dimensions_of_bonding": 3, "is_polar": false, "nearest_neighbours_Å": {"Cu–F": 1.86, "Pb–F": 2.07, "Cs–F": 2.97}, "neighbours": {"Cs": "13 F at 2.97 to 3.74 Å [1 more F at 3.91 Å]", "Pb1": "8 F (2 at 2.49, 4 at 2.51 and 2 at 2.73 Å) [PbF₈ hexagonal bipyramid]", "Pb2": "6 F (4 at 2.07 and 2 at 2.12 Å) [PbF₆ octahedron]", "Cu": "6 F (2 at 1.86, 2 at 1.94 and 2 at 2.37 Å) [CuF₆ octahedron, uneven bonds, angles 85 to 95°]", "F1": "2 Pb at 2.12 and 2.49 Å (129° apart) and 3 Cs (1 at 3.37 and 2 at 3.72 Å)", "F2": "2 Cu at 1.94 Å (146° apart) and 1 Pb at 2.73 Å", "F3": "1 Cu at 1.86 Å, 1 Pb at 2.51 Å (Cu–F–Pb 112°) and 2 Cs at 2.97 and 3.05 Å", "F4": "1 Pb at 2.07 Å, 1 Cu at 2.37 Å (Pb–F–Cu 134°) and 3 Cs (1 at 3.56, 1 at 3.62 and 1 at 3.74 Å)"}, "shortest_distances_of_other_pairs_Å": {"Pb–Cu": 3.65, "Cu–Cu": 3.7}, "lowest_mixture_of_other_formulas": [{"formula": "Cs2PbF6", "space_group": "P-3m1", "share_of_atoms": 0.5, "formation_energy_eV_per_atom": -2.67, "structure_is_by_analogy": true}, {"formula": "CuF2", "space_group": "P2_1/c", "share_of_atoms": 0.25, "formation_energy_eV_per_atom": -1.878, "structure_is_from": "the Materials Project"}, {"formula": "Pb2CuF6", "space_group": "Cmce", "share_of_atoms": 0.25, "formation_energy_eV_per_atom": -2.352, "structure_is_from": "our own calculations"}], "energy_above_that_mixture_meV_per_atom": 22}, "structure": {"cell": {"a": 12.596, "b": 7.408, "c": 8.325, "beta": 122.25}, "sites": [["Cs", "4i", 0.4011, 0, 0.686], ["Pb", "2a", 0, 0, 0], ["Pb", "2c", 0, 0, 0.5], ["Cu", "4e", 0.25, 0.25, 0], ["F", "4i", 0.0924, 0, 0.3492], ["F", "4i", 0.2329, 0, 0.051], ["F", "8j", 0.1061, 0.2895, 0.0056], ["F", "8j", 0.1225, 0.2025, 0.6673]], "relaxed_in": "r²SCAN+U (U = 3 eV on Cu)", "before_relaxation": {"source": "a calculated one from the Alexandria database", "space_group": "Imma", "cell": {"a": 7.822, "b": 8.183, "c": 10.402}, "sites": [["Cs", "4e", 0, 0.25, 0.5906], ["Pb", "4a", 0, 0, 0], ["Cu", "4c", 0.25, 0.25, 0.25], ["F", "4e", 0, 0.25, 0.2247], ["F", "4e", 0, 0.25, 0.8865], ["F", "16j", 0.2426, 0.0825, 0.3816]]}}, "notes_on_the_results": {"notes": ["DFT reaches this structure both by itself and after a learned potential has taken the relaxation's first steps. No distortion of lower symmetry was looked for, except any that an order of spins or orbitals brings, so the crystal may be unstable against one.", "The crystal's relaxation began in space group Imma with 18 atoms in the primitive cell, and didn't keep that symmetry.", "Through its 8 F, Pb1 shares edges with 4 Cu, and corners with 2 Pb. Through its 6 F, Pb2 shares corners with 2 Pb (Pb–F–Pb 129°) and 4 Cu. Through its 6 F, Cu shares edges with 2 Pb, and corners with 2 Pb and 2 Cu (Cu–F–Cu 146°). That count leaves out Cs.", "The pattern of the opposed spins is in doubt, since the order that was lowest in rougher runs seems to lack a change of structure by which the ground state gained.", "Occupations of the d shells' natural orbitals, out of 1 for each spin, with U = 3 eV on Cu: Cu, majority 1.00 × 2, 0.99 × 2, 0.98 and minority 1.00 × 2, 0.99, 0.98, 0.23.", "The electrons with a U may settle in several states, and this is the lowest that a search found in this cell. The orbitals with a U have less symmetry than the starting structure, and the atoms were free to follow.", "The band gap is indirect, from a point near k = (0.39, 0.56, −0.26) to the zone-boundary point k = (0, 0, 0.5). The least direct gap lies at the zone-boundary point k = (0, 0, 0.5). Here k is in the reciprocal axes of the conventional cell."]}, "run_times": {"relaxation_and_ground_state": ["The learned potential PET-MAD, first guess at the structure, which DFT may not use (18 atoms): 22 s on 4 vCPUs (AMD EPYC).", "r²SCAN+U single point, 16 runs (18 atoms): from 22 s (96 k-points, light settings) to 1.8 min (75 k-points, spin-polarised, light settings) on 4 vCPUs (Intel Xeon), summing to 11 min.", "r²SCAN+U single point, 43 runs (spin-polarised): from 6 s (18 atoms, 75 k-points, light settings) to 6.9 min (72 atoms, 96 k-points) on 16 vCPUs, summing to 46 min.", "r²SCAN+U search for the lowest filling of the orbitals, 3 runs (18 atoms, spin-polarised, light settings): from 33 s (8 k-points) to 6.9 min (2×2×2 k-mesh) on 4 vCPUs (Intel Xeon), summing to 11 min.", "r²SCAN+U search for the lowest filling of the orbitals (72 atoms, 4 k-points, spin-polarised, light settings): 50 s on 16 vCPUs (Intel Xeon).", "r²SCAN+U relaxation, 13 runs (spin-polarised): from 16 s (18 atoms, 48 k-points, 4 steps) to 15 min (72 atoms, 96 k-points, 6 steps) on 16 vCPUs, summing to 56 min.", "r²SCAN+U single point (36 atoms, 54 k-points, spin-polarised, light settings): 3.5 min on 16 vCPUs (Intel Xeon).", "r²SCAN+U single point with band energies, 4 runs (18 atoms, spin-polarised): from 14 s (24 k-points, bands at 18 k-points) to 63 s (5×5×5 k-mesh, bands at 45 k-points) on 16 vCPUs (Intel Xeon), summing to 3.0 min.", "r²SCAN+U+SOC single point with band energies (18 atoms, 24 k-points, bands at 18 k-points): 34 s on 16 vCPUs (Intel Xeon).", "Together these used 31 vCPU-hours."]}}